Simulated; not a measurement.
{"formula": "RbFe2Te3", "space_group": "Cmcm", "property": "Bader charges", "method": {"name": "r²SCAN+rVV10, with Bader's analysis of the density", "program": "our DFT code", "known_error": "In our tests on over 100 crystals, our DFT code's and VASP's mean charges of an element differed by 0.01 e in the median, and by about 0.3 e at most, in perchlorates, where our DFT code's match a calculation with all the electrons."}, "notes": ["Sites are numbered by element in the order of the structure's list, and are given only where an element's atoms differ by 0.05 e or more.", "A Bader charge is not an oxidation state: in a salt it's usually smaller, and in an alloy it also counts how the atoms share the space.", "Our own script averages the atoms' charges, and gives any maximum of the density on a bond between two like atoms of a non-metal or metalloid to those atoms.", "The values leave out spin–orbit coupling.", "The remaining notes are on the crystal's structure and ground state.", "r²SCAN's large moments can open a gap in a chalcogenide or pnictide of Fe, Co or Ni that is really a metal, as FeSe is, though a real gap may also be over twice as wide.", "r²SCAN+rVV10 can choose the wrong magnetic order, or give one to a crystal that really has none."], "structure": {"cell": {"a": 9.967, "b": 12.558, "c": 6.022}, "sites": [["Rb", "4c", 0, 0.1577, 0.25], ["Fe", "8e", 0.3636, 0, 0], ["Te", "4c", 0, 0.6305, 0.25], ["Te", "8g", 0.2223, 0.881, 0.25]], "relaxed_in": "r²SCAN+rVV10", "starting_structure": "a calculated one from the Materials Project"}, "values": {"mean_charges_e": {"Rb": 0.82, "Fe": 0.62, "Te": -0.69}, "charges_of_unlike_sites_e": {"Te1": -0.55, "Te2": -0.75}, "mean_basin_volumes_Å3": {"Rb": 30.0, "Fe": 14.3, "Te": 43.3}}, "ground_state": {"method": "r²SCAN+rVV10", "program": "our DFT code", "energy_above_hull_meV_per_atom": 0, "magnetic_order": "antiferromagnetic"}, "run_times": {"this_property": ["Our DFT code, r²SCAN+rVV10 single point with Bader charges (24 atoms, 48 k-points, spin-polarised): 2.0 min on 16 vCPUs (AMD EPYC)."]}}